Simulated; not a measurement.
{"formula": "Cs2FeTe2", "space_group": "Ibam", "property": "Bader charges", "method": {"name": "r²SCAN+rVV10, with Bader's analysis of the density", "program": "our DFT code", "known_error": "In our tests on over 100 crystals, our DFT code's and VASP's mean charges of an element differed by 0.01 e in the median, and by about 0.3 e at most, in perchlorates, where our DFT code's match a calculation with all the electrons."}, "notes": ["A Bader charge is not an oxidation state: in a salt it's usually smaller, and in an alloy it also counts how the atoms share the space.", "Our own script averages the atoms' charges, and gives any maximum of the density on a bond between two like atoms of a non-metal or metalloid to those atoms.", "The values leave out spin–orbit coupling.", "The remaining notes are on the crystal's structure and ground state.", "r²SCAN's large moments can open a gap in a chalcogenide or pnictide of Fe, Co or Ni that is really a metal, as FeSe is, though a real gap may also be over twice as wide.", "r²SCAN+rVV10 can choose the wrong magnetic order, or give one to a crystal that really has none.", "r²SCAN puts the magnetic metals Cr, Fe and Co too low in energy beside many of their compounds, so this crystal's energy above the hull may be too high."], "caution": "The crystal's structure or ground state is in some doubt; see the notes after the results.", "structure": {"cell": {"a": 7.88, "b": 15.179, "c": 6.908}, "sites": [["Cs", "8j", 0.1684, 0.3537, 0], ["Fe", "4a", 0, 0, 0.25], ["Te", "8j", 0.1777, 0.0977, 0]], "relaxed_in": "r²SCAN+rVV10", "starting_structure": "a calculated one from the Open Quantum Materials Database"}, "values": {"mean_charges_e": {"Cs": 0.75, "Fe": 0.69, "Te": -1.1}, "mean_basin_volumes_Å3": {"Cs": 41.9, "Fe": 15.7, "Te": 52.5}}, "ground_state": {"method": "r²SCAN+rVV10", "program": "our DFT code", "energy_above_hull_meV_per_atom": 40, "magnetic_order": "antiferromagnetic", "kind_of_order_is_decided_in_this_method": false}, "notes_on_the_results": {"notes": ["The remaining notes are on the crystal's structure and ground state.", "The magnetic order is undecided, since the lowest states are too close to rank with confidence."]}, "run_times": {"this_property": ["Our DFT code, r²SCAN+rVV10 single point with Bader charges (20 atoms, 48 k-points, spin-polarised): 2.2 min on 16 vCPUs (Intel Xeon)."]}}